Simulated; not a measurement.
{"series": "Ions by the loss of L from RhL (L neutral), in the gas", "what_changes": "the ligand L", "about": "These values are gathered from the members' own records, and the series may have further members that aren't given here. A pair of members is compared in the methods that have both. The methods disagree on it if two put it in opposite orders, each by more than any stated margin, and it's otherwise too close to tell if one is within that margin. Signs are counted likewise. A percentage is null where the mean size is within the margin. Agreement between methods doesn't show that they're right.", "quantities": [{"quantity": "the threshold at 0 K of dissociative ionisation, in eV", "methods_and_checks": ["A threshold is the least energy that an electron has to bring for the parts at rest, with no barrier or resonance calculated, and a negative one means that the step gives out energy. Single points in PySCF, in a triple-zeta basis with diffuse functions (quadruple zeta for CCSD(T)), on ωB97X-D3(BJ) structures, with a shared spin–orbit shift and, unless the value is vertical, zero-point energy. A member may never have been made. Each ion has the lowest form that any start reached. Other isomers weren't searched for, and may lie lower. The check that follows covers only the members that are marked as within it. On 16 measured thresholds of dissociative ionisation (of halomethanes, three hydrides and three carbonyls), ωB97M-V is off by a mean of 0.25 eV (2.1%), which passes the limit of 3% that was set beforehand, as do its trends."], "members": [{"member": "e⁻ + Rh(cod) → Rh⁺ + cod + 2 e⁻ (L = cod, 1,5-cyclooctadiene)", "note": "ωB97M-V lies 0.49 eV outside the other functionals' range for this value, so the main value is unsure. In smaller compounds of transition metals where it did so, CCSD(T) usually lay towards the others. One determinant may give only part of the spin–orbit lowering of the free Rh⁺, so thresholds that produce it may be too high.", "ωB97M-V": 9.85, "PBE0-D3(BJ)": 10.35, "r²SCAN-D4": 10.85, "B2GP-PLYP-D3(BJ)": 10.52}, {"member": "e⁻ + Rh(chd) → Rh⁺ + chd + 2 e⁻ (L = chd, 1,3-cyclohexadiene)", "note": "ωB97M-V is 0.46 eV from CCSD(T) for this value, so the main value is unsure. CCSD(T) is unsure, since its triples move it by 0.80 eV for this value. Its own record has more doubts.", "ωB97M-V": 9.1, "PBE0-D3(BJ)": 9.48, "r²SCAN-D4": 9.9, "B2GP-PLYP-D3(BJ)": 9.55, "CCSD(T)": 9.56}, {"member": "e⁻ + Rh(C4H6) → Rh⁺ + 1,3-C4H6 + 2 e⁻ (L = C4H6, butadiene)", "note": "ωB97M-V is 0.39 eV from CCSD(T) for this value, so the main value is unsure. CCSD(T) is unsure, since its triples move it by 0.76 eV for this value. Its own record has more doubts.", "ωB97M-V": 9.2, "PBE0-D3(BJ)": 9.56, "r²SCAN-D4": 9.94, "B2GP-PLYP-D3(BJ)": 9.57, "CCSD(T)": 9.59}, {"member": "e⁻ + Rh(C2H4) → Rh⁺ + C2H4 + 2 e⁻ (L = C2H4, ethylene)", "note": "One determinant may give only part of the spin–orbit lowering of the free Rh⁺, so thresholds that produce it may be too high.", "ωB97M-V": 8.94, "PBE0-D3(BJ)": 9.32, "r²SCAN-D4": 9.62, "B2GP-PLYP-D3(BJ)": 9.27, "CCSD(T)": 9.22}, {"member": "e⁻ + Rh(CO) → Rh⁺ + CO + 2 e⁻ (L = CO, carbonyl)", "note": "CCSD(T) is unsure, since its triples move it by 0.65 eV for this value. One determinant may give only part of the spin–orbit lowering of the free Rh⁺, so thresholds that produce it may be too high.", "ωB97M-V": 9.26, "PBE0-D3(BJ)": 9.72, "r²SCAN-D4": 10.12, "B2GP-PLYP-D3(BJ)": 9.74, "CCSD(T)": 9.57}, {"member": "e⁻ + Rh(NO) → Rh⁺ + NO + 2 e⁻ (L = NO, nitrosyl)", "note": "ωB97M-V is 0.87 eV from CCSD(T) for this value, so the main value is unsure. CCSD(T) is unsure, since its triples move it by 1.21 eV for this value. Its own record has more doubts.", "ωB97M-V": 9.36, "PBE0-D3(BJ)": 9.95, "r²SCAN-D4": 10.66, "B2GP-PLYP-D3(BJ)": 10.69, "CCSD(T)": 10.23}, {"member": "e⁻ + Rh(N2) → Rh⁺ + N2 + 2 e⁻ (L = N2, dinitrogen)", "note": "One determinant may give only part of the spin–orbit lowering of the free Rh⁺, so thresholds that produce it may be too high.", "ωB97M-V": 8.07, "PBE0-D3(BJ)": 8.4, "r²SCAN-D4": 8.73, "B2GP-PLYP-D3(BJ)": 8.38, "CCSD(T)": 8.26}, {"member": "e⁻ + Rh(CNMe) → Rh⁺ + CNMe + 2 e⁻ (L = CNMe, methyl isocyanide)", "note": "ωB97M-V is 0.36 eV from CCSD(T) for this value, so the main value is unsure. CCSD(T) is unsure, since its triples move it by 0.64 eV for this value. Its own record has more doubts.", "ωB97M-V": 9.22, "PBE0-D3(BJ)": 9.67, "r²SCAN-D4": 10.04, "B2GP-PLYP-D3(BJ)": 9.71, "CCSD(T)": 9.58}, {"member": "e⁻ + Rh(PF3) → Rh⁺ + PF3 + 2 e⁻ (L = PF3, trifluorophosphine)", "note": "One determinant may give only part of the spin–orbit lowering of the free Rh⁺, so thresholds that produce it may be too high.", "ωB97M-V": 9.38, "PBE0-D3(BJ)": 9.69, "r²SCAN-D4": 10.03, "B2GP-PLYP-D3(BJ)": 9.78, "CCSD(T)": 9.67}, {"member": "e⁻ + Rh(PH3) → Rh⁺ + PH3 + 2 e⁻ (L = PH3, phosphine)", "note": "One determinant may give only part of the spin–orbit lowering of the free Rh⁺, so thresholds that produce it may be too high.", "ωB97M-V": 9.01, "PBE0-D3(BJ)": 9.33, "r²SCAN-D4": 9.6, "B2GP-PLYP-D3(BJ)": 9.41, "CCSD(T)": 9.27}, {"member": "e⁻ + Rh(PMe3) → Rh⁺ + PMe3 + 2 e⁻ (L = PMe3, trimethylphosphine)", "note": "ωB97M-V is 0.37 eV from CCSD(T) for this value, so the main value is unsure. CCSD(T) is unsure, since its triples move it by 0.61 eV for this value. Its own record has more doubts.", "ωB97M-V": 9.33, "PBE0-D3(BJ)": 9.68, "r²SCAN-D4": 9.99, "B2GP-PLYP-D3(BJ)": 9.83, "CCSD(T)": 9.7}, {"member": "e⁻ + Rh(NH3) → Rh⁺ + NH3 + 2 e⁻ (L = NH3, ammine)", "note": "In the reference determinant of CCSD(T), Rh(NH3) is a mixture of spins (⟨S²⟩ is 1.18, against 0.75 for a pure doublet), which makes CCSD(T) less sure. One determinant may give only part of the spin–orbit lowering of the free Rh⁺, so thresholds that produce it may be too high.", "ωB97M-V": 8.15, "PBE0-D3(BJ)": 8.29, "r²SCAN-D4": 8.49, "B2GP-PLYP-D3(BJ)": 8.28, "CCSD(T)": 8.27}], "agreement": {"margin": 0.05, "all methods": {"on_each_member's_sign": {"agree": 12, "disagree": 0}, "on_each_pair's_order": {"agree": 49, "disagree": 4, "too_close_to_tell": 13}}, "PBE0-D3(BJ) against ωB97M-V": {"on_each_member's_sign": {"agree": 12, "disagree": 0}, "on_each_pair's_order": {"agree": 55, "disagree": 1, "too_close_to_tell": 10}, "mean_difference": 0.381, "mean_absolute_difference_as_percent_of_the_mean_size": 4.2, "mean_absolute_difference_in_changes_between_members_as_percent_of_their_mean_size": 23.4}, "r²SCAN-D4 against ωB97M-V": {"on_each_member's_sign": {"agree": 12, "disagree": 0}, "on_each_pair's_order": {"agree": 53, "disagree": 3, "too_close_to_tell": 10}, "mean_difference": 0.758, "mean_absolute_difference_as_percent_of_the_mean_size": 8.4, "mean_absolute_difference_in_changes_between_members_as_percent_of_their_mean_size": 47.6}, "B2GP-PLYP-D3(BJ) against ωB97M-V": {"on_each_member's_sign": {"agree": 12, "disagree": 0}, "on_each_pair's_order": {"agree": 57, "disagree": 2, "too_close_to_tell": 7}, "mean_difference": 0.488, "mean_absolute_difference_as_percent_of_the_mean_size": 5.4, "mean_absolute_difference_in_changes_between_members_as_percent_of_their_mean_size": 51.9}, "CCSD(T) against ωB97M-V": {"on_each_member's_sign": {"agree": 11, "disagree": 0}, "on_each_pair's_order": {"agree": 44, "disagree": 0, "too_close_to_tell": 11}, "mean_difference": 0.355, "mean_absolute_difference_as_percent_of_the_mean_size": 3.9, "mean_absolute_difference_in_changes_between_members_as_percent_of_their_mean_size": 41.5}}}, {"quantity": "the threshold at 0 K of dissociative attachment, with the electron on what remains, in eV", "methods_and_checks": ["A threshold is the least energy that an electron has to bring for the parts at rest, with no barrier or resonance calculated, and a negative one means that the step gives out energy. Single points in PySCF, in a triple-zeta basis with diffuse functions (quadruple zeta for CCSD(T)), on ωB97X-D3(BJ) structures, with a shared spin–orbit shift and, unless the value is vertical, zero-point energy. A member may never have been made. Each ion has the lowest form that any start reached. Other isomers weren't searched for, and may lie lower. Thresholds of attachment aren't checked against measurements."], "members": [{"member": "e⁻ + Rh(cod) → Rh⁻ + cod (L = cod, 1,5-cyclooctadiene)", "note": "One determinant may give only part of the spin–orbit lowering of the free Rh⁻, so thresholds that produce it may be too high.", "ωB97M-V": 1.74, "PBE0-D3(BJ)": 1.91, "r²SCAN-D4": 2.14, "B2GP-PLYP-D3(BJ)": 2.15}, {"member": "e⁻ + Rh(chd) → Rh⁻ + chd (L = chd, 1,3-cyclohexadiene)", "note": "One determinant may give only part of the spin–orbit lowering of the free Rh⁻, so thresholds that produce it may be too high.", "ωB97M-V": 0.99, "PBE0-D3(BJ)": 1.04, "r²SCAN-D4": 1.18, "B2GP-PLYP-D3(BJ)": 1.18, "CCSD(T)": 0.99}, {"member": "e⁻ + Rh(C4H6) → Rh⁻ + 1,3-C4H6 (L = C4H6, butadiene)", "note": "One determinant may give only part of the spin–orbit lowering of the free Rh⁻, so thresholds that produce it may be too high.", "ωB97M-V": 1.09, "PBE0-D3(BJ)": 1.13, "r²SCAN-D4": 1.23, "B2GP-PLYP-D3(BJ)": 1.2, "CCSD(T)": 1.02}, {"member": "e⁻ + Rh(C2H4) → Rh⁻ + C2H4 (L = C2H4, ethylene)", "note": "One determinant may give only part of the spin–orbit lowering of the free Rh⁻, so thresholds that produce it may be too high.", "ωB97M-V": 0.83, "PBE0-D3(BJ)": 0.88, "r²SCAN-D4": 0.9, "B2GP-PLYP-D3(BJ)": 0.9, "CCSD(T)": 0.65}, {"member": "e⁻ + Rh(CO) → Rh⁻ + CO (L = CO, carbonyl)", "note": "One determinant may give only part of the spin–orbit lowering of the free Rh⁻, so thresholds that produce it may be too high.", "ωB97M-V": 1.15, "PBE0-D3(BJ)": 1.28, "r²SCAN-D4": 1.41, "B2GP-PLYP-D3(BJ)": 1.37, "CCSD(T)": 1.0}, {"member": "e⁻ + Rh(NO) → Rh⁻ + NO (L = NO, nitrosyl)", "note": "ωB97M-V is 0.40 eV from CCSD(T) for this value, so the main value is unsure. CCSD(T) is unsure, since its triples move it by 0.89 eV for this value. Its own record has more doubts.", "ωB97M-V": 1.25, "PBE0-D3(BJ)": 1.51, "r²SCAN-D4": 1.94, "B2GP-PLYP-D3(BJ)": 2.32, "CCSD(T)": 1.65}, {"member": "e⁻ + Rh(N2) → Rh⁻ + N2 (L = N2, dinitrogen)", "note": "One determinant may give only part of the spin–orbit lowering of the free Rh⁻, so thresholds that produce it may be too high.", "ωB97M-V": -0.04, "PBE0-D3(BJ)": -0.04, "r²SCAN-D4": 0.02, "B2GP-PLYP-D3(BJ)": 0.02, "CCSD(T)": -0.31}, {"member": "e⁻ + Rh(CNMe) → Rh⁻ + CNMe (L = CNMe, methyl isocyanide)", "note": "One determinant may give only part of the spin–orbit lowering of the free Rh⁻, so thresholds that produce it may be too high.", "ωB97M-V": 1.11, "PBE0-D3(BJ)": 1.23, "r²SCAN-D4": 1.32, "B2GP-PLYP-D3(BJ)": 1.34, "CCSD(T)": 1.01}, {"member": "e⁻ + Rh(PF3) → Rh⁻ + PF3 (L = PF3, trifluorophosphine)", "note": "One determinant may give only part of the spin–orbit lowering of the free Rh⁻, so thresholds that produce it may be too high.", "ωB97M-V": 1.26, "PBE0-D3(BJ)": 1.25, "r²SCAN-D4": 1.32, "B2GP-PLYP-D3(BJ)": 1.41, "CCSD(T)": 1.1}, {"member": "e⁻ + Rh(PH3) → Rh⁻ + PH3 (L = PH3, phosphine)", "note": "One determinant may give only part of the spin–orbit lowering of the free Rh⁻, so thresholds that produce it may be too high.", "ωB97M-V": 0.9, "PBE0-D3(BJ)": 0.89, "r²SCAN-D4": 0.89, "B2GP-PLYP-D3(BJ)": 1.04, "CCSD(T)": 0.7}, {"member": "e⁻ + Rh(PMe3) → Rh⁻ + PMe3 (L = PMe3, trimethylphosphine)", "note": "One determinant may give only part of the spin–orbit lowering of the free Rh⁻, so thresholds that produce it may be too high.", "ωB97M-V": 1.22, "PBE0-D3(BJ)": 1.24, "r²SCAN-D4": 1.27, "B2GP-PLYP-D3(BJ)": 1.46, "CCSD(T)": 1.13}, {"member": "e⁻ + Rh(NH3) → Rh⁻ + NH3 (L = NH3, ammine)", "note": "In the reference determinant of CCSD(T), Rh(NH3) is a mixture of spins (⟨S²⟩ is 1.18, against 0.75 for a pure doublet), which makes CCSD(T) less sure. One determinant may give only part of the spin–orbit lowering of the free Rh⁻, so thresholds that produce it may be too high.", "ωB97M-V": 0.04, "PBE0-D3(BJ)": -0.15, "r²SCAN-D4": -0.23, "B2GP-PLYP-D3(BJ)": -0.09, "CCSD(T)": -0.31}], "agreement": {"margin": 0.05, "all methods": {"on_each_member's_sign": {"agree": 10, "disagree": 0, "too_close_to_tell": 2}, "on_each_pair's_order": {"agree": 49, "disagree": 4, "too_close_to_tell": 13}}, "PBE0-D3(BJ) against ωB97M-V": {"on_each_member's_sign": {"agree": 10, "disagree": 0, "too_close_to_tell": 2}, "on_each_pair's_order": {"agree": 55, "disagree": 1, "too_close_to_tell": 10}, "mean_difference": 0.0525, "mean_absolute_difference_as_percent_of_the_mean_size": 9.0, "mean_absolute_difference_in_changes_between_members_as_percent_of_their_mean_size": 23.2}, "r²SCAN-D4 against ωB97M-V": {"on_each_member's_sign": {"agree": 10, "disagree": 0, "too_close_to_tell": 2}, "on_each_pair's_order": {"agree": 53, "disagree": 3, "too_close_to_tell": 10}, "mean_difference": 0.154, "mean_absolute_difference_as_percent_of_the_mean_size": 20.7, "mean_absolute_difference_in_changes_between_members_as_percent_of_their_mean_size": 47.6}, "B2GP-PLYP-D3(BJ) against ωB97M-V": {"on_each_member's_sign": {"agree": 10, "disagree": 0, "too_close_to_tell": 2}, "on_each_pair's_order": {"agree": 57, "disagree": 2, "too_close_to_tell": 7}, "mean_difference": 0.23, "mean_absolute_difference_as_percent_of_the_mean_size": 26.0, "mean_absolute_difference_in_changes_between_members_as_percent_of_their_mean_size": 51.7}, "CCSD(T) against ωB97M-V": {"on_each_member's_sign": {"agree": 9, "disagree": 0, "too_close_to_tell": 2}, "on_each_pair's_order": {"agree": 44, "disagree": 0, "too_close_to_tell": 11}, "mean_difference": -0.106, "mean_absolute_difference_as_percent_of_the_mean_size": 19.9, "mean_absolute_difference_in_changes_between_members_as_percent_of_their_mean_size": 41.6}}}, {"quantity": "the threshold at 0 K of dissociative attachment, with the electron on what is lost, in eV", "methods_and_checks": ["A threshold is the least energy that an electron has to bring for the parts at rest, with no barrier or resonance calculated, and a negative one means that the step gives out energy. Single points in PySCF, in a triple-zeta basis with diffuse functions (quadruple zeta for CCSD(T)), on ωB97X-D3(BJ) structures, with a shared spin–orbit shift and, unless the value is vertical, zero-point energy. A member may never have been made. Each ion has the lowest form that any start reached. Other isomers weren't searched for, and may lie lower. Thresholds of attachment aren't checked against measurements."], "members": [{"member": "e⁻ + Rh(NO) → Rh + NO⁻ (L = NO, nitrosyl)", "note": "ωB97M-V is 0.64 eV from CCSD(T) for this value, so the main value is unsure. CCSD(T) is unsure, since its triples move it by 1.05 eV for this value. Its own record has more doubts.", "ωB97M-V": 2.14, "PBE0-D3(BJ)": 2.23, "r²SCAN-D4": 2.65, "B2GP-PLYP-D3(BJ)": 3.23, "CCSD(T)": 2.78}, {"member": "e⁻ + Rh(CNMe) → Rh + CNMe⁻ (as loosely held pieces) (L = CNMe, methyl isocyanide)", "note": "CNMe⁻ has 1 stretched or broken N–C bond (3.40 Å). Without the long bond, its pieces are CN (Hirshfeld charge -0.92) and CH3 (Hirshfeld charge -0.08). So this value isn't comparable with an intact ion's. The doublet of Rh lies too close to its quartet to be sure of its spin. One determinant may give only part of the spin–orbit lowering of the free Rh, so thresholds that produce it may be too high.", "ωB97M-V": 2.35, "PBE0-D3(BJ)": 2.46, "r²SCAN-D4": 2.43, "B2GP-PLYP-D3(BJ)": 2.49, "CCSD(T)": 2.31}, {"member": "e⁻ + Rh(PF3) → Rh + PF3⁻ (L = PF3, trifluorophosphine)", "note": "The doublet of Rh lies too close to its quartet to be sure of its spin. One determinant may give only part of the spin–orbit lowering of the free Rh, so thresholds that produce it may be too high.", "ωB97M-V": 2.63, "PBE0-D3(BJ)": 2.37, "r²SCAN-D4": 2.5, "B2GP-PLYP-D3(BJ)": 2.72, "CCSD(T)": 2.68}], "agreement": {"margin": 0.05, "all methods": {"on_each_member's_sign": {"agree": 3, "disagree": 0}, "on_each_pair's_order": {"agree": 0, "disagree": 3}}, "PBE0-D3(BJ) against ωB97M-V": {"on_each_member's_sign": {"agree": 3, "disagree": 0}, "on_each_pair's_order": {"agree": 2, "disagree": 1}, "mean_difference": -0.02, "mean_absolute_difference_as_percent_of_the_mean_size": 6.5, "mean_absolute_difference_in_changes_between_members_as_percent_of_their_mean_size": 75.5}, "r²SCAN-D4 against ωB97M-V": {"on_each_member's_sign": {"agree": 3, "disagree": 0}, "on_each_pair's_order": {"agree": 1, "disagree": 2}, "mean_difference": 0.153, "mean_absolute_difference_as_percent_of_the_mean_size": 10.1, "mean_absolute_difference_in_changes_between_members_as_percent_of_their_mean_size": 130.6}, "B2GP-PLYP-D3(BJ) against ωB97M-V": {"on_each_member's_sign": {"agree": 3, "disagree": 0}, "on_each_pair's_order": {"agree": 1, "disagree": 2}, "mean_difference": 0.44, "mean_absolute_difference_as_percent_of_the_mean_size": 18.5, "mean_absolute_difference_in_changes_between_members_as_percent_of_their_mean_size": 204.1}, "CCSD(T) against ωB97M-V": {"on_each_member's_sign": {"agree": 3, "disagree": 0}, "on_each_pair's_order": {"agree": 1, "disagree": 2}, "mean_difference": 0.217, "mean_absolute_difference_as_percent_of_the_mean_size": 10.3, "mean_absolute_difference_in_changes_between_members_as_percent_of_their_mean_size": 138.8}}}]}